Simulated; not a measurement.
{"formula": "PbTiO3", "space_group": "P4mm", "property": "a dopant's or impurity's charge states, levels and formation energy", "of": {"defect": "interstitial As"}, "series": ["Guests between the atoms in PbTiO3 (P4mm)", "As between the atoms in different crystals"], "results": {"r²SCAN": {"method": {"name": "r²SCAN supercell at one k-point, searched from several starting structures in PBEsol, with more supplied afterwards, corrected for its size, and set against HSE06's band edges, with the energies of the states that are stable or nearly so from a larger supercell of 115 atoms", "program": "VASP 6.6.1 for the supercells and the alignment of the band edges, and our DFT code for the host's permittivities, gap in HSE06 and competing phases, with our own scripts for the search, the relaxations and the size correction", "known_error": "As it's run here, against 10 measured levels of interstitials (all in Si or Ge), this method was 0.08 eV off on average, or 7% of the gap (18% at worst), where guessing mid-gap is 27% off. Any that it didn't find in the gap (2) count as at its edge. That passed our mark. The tests of the method as it's run here weren't blind: the calculation, and our rules for which values count, were refined after results on those cases had been seen, though nothing was fitted to them. Formation energies were checked only for 8 interstitial 3d metals in Si, and were 0.43 eV (16%) from measured ones on average, and mostly too low.", "formation_energies": "They are VASP's, all lowered by 0.07 eV, which is our DFT code's difference from it on single points at a charge of +3, each with its own elements. That is because VASP's PAW files here are lighter. At a charge of +5 the shifted energy still lies about 0.13 eV above our DFT code's."}, "values": {"host_band_gap_in_HSE06_eV": 3.06, "stable_charges": [5, 3, -1, -3], "further_charges_may_be_stable": true, "transition_levels": [{"charges": "+5/+3", "above_valence_band_eV": 0.78, "below_conduction_band_eV": 2.28}, {"charges": "+3/-1", "above_valence_band_eV": 2.08, "below_conduction_band_eV": 0.98}, {"charges": "-1/-3", "above_valence_band_eV": 2.5, "below_conduction_band_eV": 0.56}], "formation_energy_with_fermi_level_at_valence_band_top_eV": {"+5": -2.93, "+4": -2.05, "+3": -1.38, "+2": 0.92, "+1": 2.82, "0": 5.08, "-1": 6.94, "-2": 9.78, "-3": 11.94}, "formation_energy_with_fermi_level_in_mid_gap_eV": 3.2, "growth_for_these_energies": {"favours_the_defect": "most", "chemical_potentials_from_elements_at_0_K_eV": {"As": 0.0}, "in_equilibrium_with": ["elemental As"]}, "capture_of_a_carrier": {"charge_before": -1, "captures": "hole", "zero_phonon_line_eV": 1.86, "relaxation_energy_eV": 0.65, "mean_phonon_energy_meV": 44, "huang_rhys_factor": 14.9, "classical_barrier_to_nonradiative_capture_eV": 0.56, "emission_peak_if_radiative_eV": 1.21, "emission_width_at_300_K_eV": 0.48}}, "bader_charges": {"method": "Bader's partition of r²SCAN's density in our DFT code, on VASP's structures and spins, in units of e. They are usually much smaller than formal charges.", "by_the_cell's_charge": {"+5": {"guest": 2.21, "nearest_neighbours": [{"element": "O", "count": 4, "mean_charge": -1.23, "in_the_perfect_crystal": -1.27}]}, "+3": {"guest": 1.8, "nearest_neighbours": [{"element": "O", "count": 4, "mean_charge": -1.27, "in_the_perfect_crystal": -1.27}]}, "−1": {"guest": -0.23, "nearest_neighbours": [{"element": "O", "count": 1, "mean_charge": -1.18, "in_the_perfect_crystal": -1.18}]}, "−3": {"guest": -0.99, "nearest_neighbours": [{"element": "Pb", "count": 4, "mean_charge": 1.26, "in_the_perfect_crystal": 1.43}, {"element": "Ti", "count": 2, "mean_charge": 2.17, "in_the_perfect_crystal": 2.28}, {"element": "O", "count": 2, "mean_charge": -1.23, "in_the_perfect_crystal": -1.22}]}}}, "second_code": {"method": "Our DFT code repeated the stable states in r²SCAN as single points on VASP's structures and spins, with its own PAW files and its own energies of the elements. It then searched each for a lower electronic state, with the spin free and the atoms held. The structures, the band edges, any change in a larger supercell and any hydrogen-like estimate are taken from the first calculation, so those aren't checked.", "levels_above_valence_band": {"(+5/+3)": {"VASP_eV": 0.78, "dft_eV": 0.84, "difference_as_percent_of_the_gap": 2.1}, "(+3/−1)": {"VASP_eV": 2.08, "dft_eV": 2.11, "difference_as_percent_of_the_gap": 0.9}, "(−1/−3)": {"VASP_eV": 2.5, "dft_eV": 2.51, "difference_as_percent_of_the_gap": 0.2}}, "formation_energy_from_the_elements_in_mid_gap": {"VASP_eV": 3.27, "dft_eV": 3.2, "difference_as_percent": -2.1}, "search_by_charge": {"+5": "It found no state more than 0.05 eV lower.", "+3": "It found no state more than 0.05 eV lower.", "−1": "It found no state more than 0.05 eV lower.", "−3": "It found no state more than 0.05 eV lower."}}, "g0w0": {"method": "Our DFT code ran G₀W₀ from r²SCAN, without spin–orbit coupling, on the host's own cell, with a k-mesh of 4×4×3, and on the defect's closed shells, with the supercell's 60 sites and one k-point. A closed shell's quasiparticle gives the level with the atoms held, and our own code corrects that for the cell's size, taking its charge as a point. VASP's energy of the relaxation that follows is added where an electron leaves, and subtracted where one arrives. A level that takes several electrons at once is the mean of its steps. These levels weren't converged in the cell's size or checked against measurements, and a d or f level can depend strongly on the functional from which G₀W₀ starts.", "host's_gap_eV": 3.33, "levels": {"(+5/+3)": {"r²SCAN's_level_as_percent_of_HSE06's_gap": 25, "G₀W₀'s_level_above_its_valence_band_eV": 0.92, "as_percent_of_its_gap": 28, "steps": [{"from_charge": 5, "to_charge": 4, "G₀W₀'s_level_with_the_atoms_held_eV": 1.96, "r²SCAN's_relaxation_energy_eV": 0.82, "change_in_a_larger_supercell_eV": -0.03}, {"from_charge": 3, "to_charge": 4, "G₀W₀'s_level_with_the_atoms_held_eV": 0.13, "r²SCAN's_relaxation_energy_eV": 0.64, "change_in_a_larger_supercell_eV": -0.04}]}}}}, "HSE06": {"method": {"name": "HSE06 supercell at one k-point, with the atoms relaxed from where r²SCAN left them after a search in PBEsol, and from the structures that were supplied afterwards, and corrected for its size, with r²SCAN's changes of energy in a larger supercell of 115 atoms", "program": "Our DFT code, after the semilocal runs in VASP 6.6.1, with our own scripts for the search, the relaxations and the size correction", "known_error": "As it's run here, against 9 measured levels of interstitials (all in Si or Ge), this method was 0.13 eV off on average, or 12% of the gap (28% at worst), where guessing mid-gap is 26% off. Any that it didn't find in the gap (2) count as at its edge. That missed our pass mark, since it lacked over a fifth of the levels. It gave no value for 1 more. The tests of the method as it's run here weren't blind: the calculation, and our rules for which values count, were refined after results on those cases had been seen, though nothing was fitted to them."}, "values": {"host_band_gap_eV": 3.12, "stable_charges": [5, 3, -1, -3], "further_charges_may_be_stable": true, "transition_levels": [{"charges": "+5/+3", "below_conduction_band_eV": 2.24}, {"charges": "+3/-1", "above_valence_band_eV": 2.24}, {"charges": "-1/-3", "above_valence_band_eV": 2.6, "below_conduction_band_eV": 0.52}]}}, "DD-RSH-CAM": {"method": {"name": "DD-RSH-CAM supercell at one k-point, with the atoms relaxed from where r²SCAN left them after a search in PBEsol, and from the structures that were supplied afterwards, and corrected for its size, with r²SCAN's changes of energy in a larger supercell of 115 atoms", "program": "Our DFT code, after the semilocal runs in VASP 6.6.1, with our own scripts for the search, the relaxations and the size correction", "known_error": "As it's run here, against 9 measured levels of interstitials (all in Si or Ge), this method was 0.23 eV off on average, or 20% of the gap (54% at worst), and mostly too high, where guessing mid-gap is 26% off. Any that it didn't find in the gap (2) count as at its edge. That missed our pass mark, since it lacked over a fifth of the levels. It gave no value for 1 more. The tests of the method as it's run here weren't blind: the calculation, and our rules for which values count, were refined after results on those cases had been seen, though nothing was fitted to them."}, "values": {"host_band_gap_eV": 3.86, "stable_charges": [5, 3, -1, -3], "transition_levels": [{"charges": "+5/+3", "above_valence_band_eV": 1.19, "below_conduction_band_eV": 2.67}, {"charges": "+3/-1", "above_valence_band_eV": 2.55, "below_conduction_band_eV": 1.31}, {"charges": "-1/-3", "above_valence_band_eV": 2.89, "below_conduction_band_eV": 0.97}]}}}, "formation_energy_from_the_elements_in_mid_gap": {"about": "The guest comes from its element at 0 K, and any atom that it replaces returns to its own, so no compound limits their chemical potentials. The Fermi level is in the middle of HSE06's gap, and each method has its own lowest charge there. The elements have r²SCAN's structures and magnetic orders in each method, but for weak moments and moves worth under 0.05 eV, and any change that r²SCAN found in a larger supercell is added in each. Unless it's noted otherwise, the r²SCAN and rev-vdW-DF2 values are VASP's, shifted by our DFT code's difference from it on single points in r²SCAN. The HSE06 value comes from the same code and supercells as its levels, with no dispersion forces. The rev-vdW-DF2 value comes from single points in VASP on r²SCAN's structures and spins, at each charge within 0.5 eV of the lowest in r²SCAN. HSE06's and rev-vdW-DF2's formation energies haven't been checked against measurements.", "r²SCAN": {"program": "VASP, shifted towards our DFT code", "charge": 3, "energy_eV": 3.2}, "HSE06": {"program": "our DFT code", "charge": 3, "energy_eV": 2.99, "by_charge_with_fermi_level_at_valence_band_top_eV": {"+5": -3.45, "+3": -1.69, "−1": 7.27, "−3": 12.47}}, "rev-vdW-DF2": {"program": "VASP, shifted towards our DFT code", "charge": 3, "energy_eV": 3.14}, "agreement": {"on_the_sign": "they agree", "spread_eV": 0.21, "spread_as_percent_of_the_mean_size": 7}}, "explaining_quantities": {"about": "These are for the first supercell, and the charges that came out stable, except those whose energy is only an estimate. Each functional relaxes from the last one's structure, and stops once it's predicted to gain under 8 meV more (16 in r²SCAN, after its first step), so distances may be a few hundredths of an Å off its own minimum, or still the last one's. One k-point can split bonds that should be equal, by as much as 6% for a soft centre in a narrow gap, and so a splitting of that size doesn't show a real distortion. A guest's move off its site may be false too. Orbitals are Kohn–Sham ones at the supercell's one k-point, which misses the band edges, and count from that functional's own valence-band top with no correction for the cell's charge, so they aren't transition levels. The nearest atoms needn't all be bonded.", "host_band_edges_on_r²SCAN's_structure_with_the_mean_potentials_aligned": {"r²SCAN": {"valence_band_top_eV": 0.0, "conduction_band_bottom_eV": 2.14}, "HSE06": {"valence_band_top_eV": -0.37, "conduction_band_bottom_eV": 2.69}}, "host_static_permittivity_in_r²SCAN_principal_values": [16.8, 52.2, 52.2], "r²SCAN": {"moments_and_shares": "within VASP's atomic spheres", "by_charge": {"+5": {"nearest_atoms_Å": {"O": [1.79, 1.79, 1.79, 1.8]}, "the_cell's_moment_μB": 0, "highest_filled_orbital": {"eV": -0.6, "percent_on_the_guest": 0}, "lowest_empty_orbital": {"eV": 1.39, "percent_on_the_guest": 20}}, "+3": {"nearest_atoms_Å": {"O": [1.86, 1.88, 1.88, 1.89]}, "largest_move_of_a_host_atom_Å": 1.36, "the_cell's_moment_μB": 0, "highest_filled_orbital": {"eV": 0.41, "percent_on_the_guest": 16}, "lowest_empty_orbital": {"eV": 2.1, "percent_on_the_guest": 0}}, "-1": {"nearest_atoms_Å": {"O": [1.85], "Ti": [2.44, 2.71], "Pb": [2.81]}, "largest_move_of_a_host_atom_Å": 1.61, "the_cell's_moment_μB": 0, "highest_filled_orbital": {"eV": 1.11, "percent_on_the_guest": 33}, "lowest_empty_orbital": {"eV": 2.15, "percent_on_the_guest": 0}}, "-3": {"nearest_atoms_Å": {"Ti": [2.44, 2.69], "O": [2.56, 2.96, 2.98], "Pb": [2.68, 2.75, 2.88, 2.9]}, "largest_move_of_a_host_atom_Å": 2.1, "the_cell's_moment_μB": 0, "highest_filled_orbital": {"eV": 1.35, "percent_on_the_guest": 31}, "lowest_empty_orbital": {"eV": 2.18, "percent_on_the_guest": 0}}}}, "HSE06": {"moments_and_shares": "Hirshfeld's and Voronoi's, in our DFT code", "by_charge": {"+5": {"nearest_atoms_Å": {"O": [1.78, 1.78, 1.78, 1.78]}, "largest_move_of_a_host_atom_Å": 0.91, "the_cell's_moment_μB": 0, "highest_filled_orbital": {"eV": -0.66, "percent_on_the_guest": 0}, "lowest_empty_orbital": {"eV": 2.35, "percent_on_the_guest": 19}}, "+3": {"nearest_atoms_Å": {"O": [1.84, 1.86, 1.86, 1.87]}, "largest_move_of_a_host_atom_Å": 1.4, "the_cell's_moment_μB": 0, "highest_filled_orbital": {"eV": 0.5, "percent_on_the_guest": 19}, "lowest_empty_orbital": {"eV": 3.11, "percent_on_the_guest": 0}}, "-1": {"nearest_atoms_Å": {"O": [1.82], "Ti": [2.43, 2.72], "Pb": [2.8]}, "largest_move_of_a_host_atom_Å": 1.57, "the_cell's_moment_μB": 0, "highest_filled_orbital": {"eV": 1.29, "percent_on_the_guest": 39}, "lowest_empty_orbital": {"eV": 3.12, "percent_on_the_guest": 0}}, "-3": {"nearest_atoms_Å": {"Ti": [2.44, 2.71], "O": [2.57, 2.97, 2.98], "Pb": [2.67, 2.72, 2.89, 2.89]}, "largest_move_of_a_host_atom_Å": 2.09, "the_cell's_moment_μB": 0, "highest_filled_orbital": {"eV": 1.44, "percent_on_the_guest": 38}, "lowest_empty_orbital": {"eV": 3.14, "percent_on_the_guest": 0}}}}, "DD-RSH-CAM": {"moments_and_shares": "Hirshfeld's and Voronoi's, in our DFT code", "by_charge": {"+5": {"nearest_atoms_Å": {"O": [1.76, 1.77, 1.77, 1.77]}, "largest_move_of_a_host_atom_Å": 0.93, "the_cell's_moment_μB": 0, "highest_filled_orbital": {"eV": -0.66, "percent_on_the_guest": 0}, "lowest_empty_orbital": {"eV": 3.05, "percent_on_the_guest": 19}}, "+3": {"nearest_atoms_Å": {"O": [1.83, 1.84, 1.85, 1.85]}, "largest_move_of_a_host_atom_Å": 1.37, "the_cell's_moment_μB": 0, "highest_filled_orbital": {"eV": 0.61, "percent_on_the_guest": 19}, "lowest_empty_orbital": {"eV": 3.85, "percent_on_the_guest": 0}}, "-1": {"nearest_atoms_Å": {"O": [1.79], "Ti": [2.46, 2.71], "Pb": [2.78]}, "largest_move_of_a_host_atom_Å": 1.45, "the_cell's_moment_μB": 0, "highest_filled_orbital": {"eV": 1.41, "percent_on_the_guest": 39}, "lowest_empty_orbital": {"eV": 3.86, "percent_on_the_guest": 0}}, "-3": {"nearest_atoms_Å": {"Ti": [2.44, 2.72], "O": [2.56, 2.98, 2.99], "Pb": [2.68, 2.75, 2.87, 2.88]}, "largest_move_of_a_host_atom_Å": 2.08, "the_cell's_moment_μB": 0, "highest_filled_orbital": {"eV": 1.49, "percent_on_the_guest": 39}, "lowest_empty_orbital": {"eV": 3.87, "percent_on_the_guest": 0}}}}}, "structure": {"host": {"relaxed_in": "r²SCAN", "relaxed_by": "our DFT code", "cell": {"a": 3.842, "c": 4.483}, "sites": [["Pb", "1a", 0, 0, 0], ["Ti", "1b", 0.5, 0.5, 0.4515], ["O", "1b", 0.5, 0.5, 0.8398], ["O", "2c", 0.5, 0, 0.3487]], "starting_structure": "a measured one from the Crystallography Open Database"}, "defect_in_r²SCAN": {"supercell_vectors_Å": [[7.685, -3.842, 4.483], [3.842, 7.685, -4.483], [-3.842, 7.685, 4.483]], "the_16_nearest_atoms_from_the_guest_by_charge_Å": {"+5": [["O", 1.74, 0.0, -0.42], ["O", -1.74, 0.01, -0.42], ["O", 0.0, -1.74, -0.42], ["O", 0.0, 1.75, -0.4], ["Pb", 0.02, 0.0, 2.67], ["Ti", -2.06, 2.06, -0.11], ["Ti", -2.06, -2.05, -0.13], ["Ti", 2.07, 2.06, -0.11], ["Ti", 2.07, -2.05, -0.16], ["Pb", 0.02, 0.08, -3.06], ["O", 2.01, 1.98, 1.66], ["O", 2.01, -2.03, 1.61], ["O", -2.02, -2.01, 1.63], ["O", -2.01, 2.02, 1.64], ["O", 1.9, -1.89, -2.84], ["O", 1.89, 1.9, -2.87]], "+3": [["O", 1.76, 0.01, 0.62], ["O", -1.78, 0.0, 0.61], ["O", 0.0, -1.79, 0.59], ["O", -0.01, 1.8, 0.56], ["Pb", -0.05, 0.07, -2.66], ["Ti", 2.01, -2.0, 0.92], ["Ti", -2.02, -2.0, 0.92], ["Ti", 1.99, 2.02, 0.96], ["Ti", -2.02, 2.02, 0.92], ["Pb", -0.04, -0.03, 3.32], ["O", 1.84, -1.78, -2.12], ["O", -1.82, -1.8, -2.19], ["O", 1.86, 1.92, -2.12], ["O", -1.86, 1.94, -2.17], ["O", 1.96, 1.98, 2.7], ["Pb", -0.03, -3.68, -1.4]], "-1": [["O", 0.03, 1.63, -0.88], ["Ti", 0.01, 0.44, -2.4], ["Ti", 0.04, 0.17, 2.7], ["Pb", 2.09, -1.81, 0.48], ["Pb", -2.11, -1.81, 0.55], ["O", 0.06, -1.73, 2.28], ["Pb", -1.98, 2.11, 0.65], ["Pb", 2.06, 2.09, 0.61], ["O", 0.02, -1.71, -2.57], ["O", 0.0, 2.11, 2.26], ["O", -1.95, 0.13, 2.43], ["O", 2.0, 0.22, 2.44], ["O", -1.91, 0.3, -2.57], ["O", 1.95, 0.31, -2.54], ["O", 0.04, -3.43, -0.21], ["O", -3.73, 0.11, -0.16]], "-3": [["Ti", 0.01, 0.78, -2.32], ["O", -0.06, 2.34, -1.03], ["Pb", 2.04, -1.7, 0.36], ["Ti", 0.06, 0.33, 2.67], ["Pb", -2.08, -1.73, 0.46], ["Pb", 1.89, 2.12, 0.5], ["Pb", -1.84, 2.17, 0.56], ["O", 0.02, -1.5, -2.56], ["O", 0.05, -1.59, 2.53], ["O", -1.91, 0.37, 2.42], ["O", 2.0, 0.4, 2.39], ["O", 0.03, 2.32, 2.2], ["O", 1.93, 0.57, -2.57], ["O", -1.88, 0.54, -2.61], ["O", 0.08, -3.31, -0.27], ["O", -3.68, 0.3, -0.21]]}}}, "notes": {"on all the methods": ["Charges from +5 to −3 were calculated, in a supercell of 60 atoms whose images lie 9.7 Å apart. There, at one mean-value k-point, away from Γ, VASP relaxed 141 defect structures with PBEsol, and then, with r²SCAN, the best at each charge that the defect held. A relaxation stops, often at its first step in the second functional, once it is predicted to gain under 4 meV more in the first or 8 meV in the second (16 after its first step), and that gain is counted. One that runs out of steps may have up to 50 meV left. The size correction (after Kumagai and Oba) uses a static permittivity of 17 to 52 by axis. Of the structures in PBEsol, 84 began from random places, at charges of +5, +4, +3, +2, +1, 0 and −1, and 13 of these came to no usable end. Where PBEsol left other forms near the best there, the lowest few were relaxed in r²SCAN too. Last, eleven in PBEsol began from the best structure of a nearby charge. That stage, with its finds carried to nearby charges, lowered the first supercell's own state by 0.08 eV at +4 and 0.24 eV at +3. After all that, two more structures were supplied, since other runs of ours suggested a lower state or a further stable charge. At −2 and −3 there were two that we had reached by relaxations, at this charge or others, from a structure that our searches by DFT had found for another guest in this crystal. Each was relaxed in r²SCAN in the first supercell and, if it was sound there, in the larger one, which decides. At −2 and −3 it gave the only state that the defect holds by itself in r²SCAN. Each form that we had reached so was also tried in PBEsol at any nearby charge where it seemed promising, and only the best were supplied.", "But for what was supplied, only its likeliest places and some random ones were calculated, so a lower one may have been missed.", "A guest that takes a host atom's site, and leaves that atom between the others, can count as this defect too, but the search often misses such forms. The values aren't compared with those of the two as separate defects, which may cost less.", "Only the nearest neighbours are listed, so longer bonds may be left out.", "Every value leaves out spin–orbit coupling, which in r²SCAN narrows the host's gap by 0.02 eV (1%).", "The host was relaxed with its symmetry kept. On a coarser k-mesh that both codes took, VASP's gap with the supercell's PAW files differs from our DFT code's in HSE06 by −0.065 eV (−2.1%), and in DD-RSH-CAM by −0.062 eV (−1.7%). The conduction-band bottom is set by our DFT code's gap, so depths below it from VASP's cells would change by as much against VASP's own.", "DD-RSH-CAM's share of exact exchange comes from the electronic permittivity in r²SCAN, and wasn't made self-consistent. Fitted to the screening in the random-phase approximation on r²SCAN's bands, its inverse range is 1.40 Å⁻¹.", "The search can still miss a lower structure. In 91 settled defects of a random sample, twelve further random starting structures at each charge that they held lowered the least energy at some Fermi level by over 0.1 eV in 11, in r²SCAN's first supercell. The median of those falls was 0.4 eV (17% of the gap), and the largest 1.9 eV. Counting unstable charges too, 27 of 424 states fell by over 0.1 eV. This record's values include no such further random structures.", "At a charge of +4 and +3, the stage with random starts replaced the search's earlier state, for a gain of under 0.5 eV. That earlier state didn't go on to any larger supercell or hybrid, where it could be the lower. ", "To scale any error here, 0.1 eV is 3.3% of this crystal's gap in HSE06. The tests and other runs of ours that the methods' notes cite mostly used earlier builds of the programs."], "on r²SCAN": ["Aligned by the mean electrostatic potential, HSE06's valence-band top lies 0.37 eV below r²SCAN's, and its conduction-band bottom 0.55 eV above r²SCAN's, whose gap is 2.14 eV with the supercell's settings. Unless it is said below, a deep level stays put while those edges move, so its depth changes by that edge's shift.", "With r²SCAN, VASP also relaxed the states that are stable or nearly so in a larger supercell, of 115 atoms whose images lie 12.2 Å apart, and corrected them likewise. That changed their energies by −0.09 eV at +5, −0.12 eV at +4, −0.16 eV at +3, −0.22 eV at +2, −0.25 eV at +1, −0.10 eV at 0, −0.08 eV at −1, −0.06 eV at −2 and −0.22 eV at −3. The results include those changes, while the structures and the relaxation that follows a capture are the first cell's. Any other charge takes the change of the nearest one that was repeated. Counting from the valence-band top, the first cell alone gave (+5/+3) at 0.81 eV; (+3/−1) at 2.06 eV; (−1/−3) at 2.57 eV. A still larger cell might move the formation energy by up to as much again, either way.", "The level (+5/+3) takes more than one electron at once (negative U), and there the charge +4 lies 0.11 eV higher. The level (+3/−1) takes more than one electron at once (negative U), and there the charge +2 lies 0.22 eV higher, +1 lies 0.05 eV higher and 0 lies 0.22 eV higher. The level (−1/−3) takes more than one electron at once (negative U), and there the charge −2 lies 0.34 eV higher.", "At a charge of −3, it has 2 Ti at 2.44 to 2.69 Å, 2 O at 2.56 to 2.96 Å and 4 Pb at 2.68 to 2.90 Å, and one O atom has moved 2.1 Å away from it. At a charge of −1, it has 1 O at 1.85 Å, and one O atom has moved 1.6 Å away from it. At a charge of +3, it has 4 O at 1.88 Å, and one Pb atom has moved 1.4 Å away from it. At a charge of +5, it has 4 O at 1.79 Å, and one Pb atom has moved 0.9 Å away from it.", "At a charge of −1 the defect can capture a hole from the valence-band top, which frees 1.86 eV. The atoms then move, by 3.9 amu^½ Å in mass-weighted distance, and give 0.65 eV to phonons, so the emission peaks at 1.21 eV. Of that relaxation, 0.26 eV is the correction for the cell's size, mostly for the ions' polarisation beyond it. The motion and its forces are only those within the cell. By the forces that set off that motion, the phonons' mean energy is 44 meV, and so the Huang–Rhys factor is 15. That makes the band 0.40 eV wide at half its height in the cold, and 0.48 eV at 300 K. The two states' parabolas cross 0.56 eV up, which is the classical barrier to capture without light. Any error in HSE06's gap passes into these energies. This capture is at the level (0/−1), 1.86 eV above the valence-band top and 1.20 eV below the conduction-band bottom. That isn't among the levels above, since the state at a charge of 0 misses being stable by 0.22 eV where it comes nearest. In that state, with one unpaired electron and 38% of the atoms' spin on one As, it has 1 O at 1.78 Å, and one O atom has moved 1.4 Å away from it. Stiff modes rule the phonons' mean energy, so the Huang–Rhys factor is a lower bound. In our tests of an earlier version of this method in GaN, emission peaks were 0.15 to 0.9 eV too low, or 4 to 26% of its gap.", "At a charge of +5 the correction for the cell's size is 2.3 eV. It takes the charge as a point, and hasn't been tested here at so high a charge, so what rests on that state is less sure than usual.", "With the Fermi level less than 0.59 eV above the valence-band top its energy is below zero, so it would form until it had pushed the Fermi level back.", "The size correction reaches 2.3 eV in the first supercell, so the energy at a charge of +5 and +4 is less sure. In such a compound of Pb and Ti, HSE06's gap may be too wide as well as too narrow, and the levels' depths err with it. The edges' error also passes into the formation energies of charged states, and of those with a shallow or localised carrier.", "The chemical potentials rest on energies at 0 K in r²SCAN, by our DFT code, of the elements, the host and any competing phases, each relaxed within its symmetry and searched for lower magnetic states in small cells. Those phases were picked from lists of known and predicted crystals by earlier calculations and learned potentials' estimates, so one may have been missed. Unmeasured cells that seem to be only the host with a little of the guest weren't counted.", "At a charge of −1 and −3 it has in effect taken one O's site in the first supercell, so the atom without a site is the host's."], "on HSE06": ["Our DFT code then relaxed the perfect cell and nine of the defect's structures in HSE06, on the same lattice. The perfect cell's atoms moved by up to 0.04 Å, which gained 0.22 eV, and the defect's structures were given the same moves beforehand. The valence-band top and the gap of 3.12 eV are HSE06's by our DFT code for the crystal's own cell, whose atoms were relaxed likewise, but on a k-mesh and with its symmetry kept. That widened the gap by 0.06 eV.", "At each structure's end our DFT code searched for a lower electronic state, with the net spin free. The atoms were held in that search, so it can miss a state that is lower only once they have moved. For the states that count it found none more than 0.03 eV lower.", "Last, this hybrid relaxed the defect straight from each supplied structure. At −2 and −3 that gave the state that counts, whose gain on relaxing is from there.", "With r²SCAN, VASP also relaxed the states that are stable or nearly so in a larger supercell, of 115 atoms whose images lie 12.2 Å apart, and corrected them likewise. That changed their energies by −0.09 eV at +5, −0.12 eV at +4, −0.16 eV at +3, −0.22 eV at +2, −0.25 eV at +1, −0.10 eV at 0, −0.08 eV at −1, −0.06 eV at −2 and −0.22 eV at −3. HSE06 wasn't run in that cell, and its energies at those charges are given the same changes. Any other charge takes the change of the nearest one that was repeated.", "As the Fermi level rises through the gap, the defect's charge goes from +5 to +3, then −1, then −3. (+5/+3) lies 0.88 eV above the valence-band top and 2.24 eV below the conduction-band bottom. It takes more than one electron at once (negative U), and there the charge +4 lies 0.18 eV higher. (+3/−1) lies 2.24 eV above the valence-band top and 0.88 eV below the conduction-band bottom. It takes more than one electron at once (negative U), and there the charge +2 lies 0.29 eV higher, +1 lies 0.03 eV higher and 0 lies 0.31 eV higher. (−1/−3) lies 2.60 eV above the valence-band top and 0.52 eV below the conduction-band bottom. It takes more than one electron at once (negative U), and there the charge −2 lies 0.43 eV higher.", "Counting from the valence-band top, the study from r²SCAN's energies, in HSE06's gap of 3.06 eV on r²SCAN's structure, has (+5/+3) at 0.77 eV; (+3/−1) at 2.08 eV; (−1/−3) at 2.50 eV.", "At a charge of −3, it has 2 Ti at 2.44 to 2.71 Å, 2 O at 2.57 to 2.97 Å and 4 Pb at 2.67 to 2.89 Å, and one O atom has moved 2.1 Å away from it. At a charge of −1, it has 1 O at 1.82 Å, and one O atom has moved 1.6 Å away from it. At a charge of +3, it has 4 O at 1.86 Å, and one Pb atom has moved 1.4 Å away from it. At a charge of +5, it has 4 O at 1.78 Å, and one Pb atom has moved 0.9 Å away from it.", "At a charge of +1 it can rearrange, but the best such structure that was found misses being stable by 0.03 eV where it comes nearest: it has 4 O at 2.05 Å, and one Pb atom has moved 1.0 Å away from it.", "The defect's own relaxation in HSE06 gained 0.08 eV at +5, 0.05 eV at +4, 0.05 eV at +3, 0.03 eV at +2, 0.02 eV at +1, 0.03 eV at 0, 0.04 eV at −1, 0.04 eV at −2 and 0.05 eV at −3.", "The following capture's numbers are only for information, and aren't settled, since one of its two states isn't counted as stable. At a charge of −1 the defect can capture a hole from the valence-band top, which frees 1.93 eV. The atoms then move, by 3.9 amu^½ Å in mass-weighted distance, and give 0.68 eV to phonons, so the emission peaks at 1.25 eV. Of that relaxation, 0.28 eV is the correction for the cell's size, mostly for the ions' polarisation beyond it. The motion and its forces are only those within the cell. By the forces that set off that motion, the phonons' mean energy is 44 meV, and so the Huang–Rhys factor is 15. That makes the band 0.41 eV wide at half its height in the cold, and 0.49 eV at 300 K. The two states' parabolas cross 0.58 eV up, which is the classical barrier to capture without light. Any error in HSE06's gap passes into these energies. This capture is at the level (0/−1), 1.93 eV above the valence-band top and 1.19 eV below the conduction-band bottom. That isn't among the levels above, since the state at a charge of 0 misses being stable by 0.31 eV where it comes nearest. In that state, with one unpaired electron and 43% of the atoms' spin on one As, it has 1 O at 1.76 Å, and one O atom has moved 1.3 Å away from it.", "At a charge of +5 the correction for the cell's size is 0.9 eV. It takes the charge as a point, and hasn't been tested here at so high a charge, so what rests on that state is less sure than usual.", "In such a compound of Pb and Ti, HSE06's gap may be too wide as well as too narrow, and the levels' depths err with it.", "At a charge of −1 and −3 it has in effect taken one O's site in the first supercell, so the atom without a site is the host's."], "on DD-RSH-CAM": ["Our DFT code then relaxed the perfect cell and nine of the defect's structures in DD-RSH-CAM, on the same lattice. The perfect cell's atoms moved by up to 0.05 Å, which gained 0.43 eV, and the defect's structures were given the same moves beforehand. The valence-band top and the gap of 3.86 eV are DD-RSH-CAM's by our DFT code for the crystal's own cell, whose atoms were relaxed likewise, but on a k-mesh and with its symmetry kept. That widened the gap by 0.10 eV. DD-RSH-CAM's share of exact exchange falls from 100% at short range to 17% at long range, which is the inverse of the crystal's electronic permittivity, and is half way between at 0.3 Å. Where a band edge is made of d levels whose shell isn't full, DD-RSH-CAM's gap can be far too wide: by 1 to 3 eV in the monoxides from MnO to NiO (Liu et al., 2020, J. Phys.: Condens. Matter 32, 015502). In our tests it is 0.7 eV too wide in TiO₂, whose shell is empty, and in LiCoO₂, whose cobalt has no moment, it is 6.5 eV where HSE06 gives 4.2.", "At each structure's end our DFT code searched for a lower electronic state, with the net spin free. The atoms were held in that search, so it can miss a state that is lower only once they have moved. For the states that count it found none more than 0.03 eV lower.", "Last, this hybrid relaxed the defect straight from each supplied structure. At −2 and −3 that gave the state that counts, whose gain on relaxing is from there.", "With r²SCAN, VASP also relaxed the states that are stable or nearly so in a larger supercell, of 115 atoms whose images lie 12.2 Å apart, and corrected them likewise. That changed their energies by −0.09 eV at +5, −0.12 eV at +4, −0.16 eV at +3, −0.22 eV at +2, −0.25 eV at +1, −0.10 eV at 0, −0.08 eV at −1, −0.06 eV at −2 and −0.22 eV at −3. DD-RSH-CAM wasn't run in that cell, and its energies at those charges are given the same changes. Any other charge takes the change of the nearest one that was repeated.", "As the Fermi level rises through the gap, the defect's charge goes from +5 to +3, then −1, then −3. (+5/+3) lies 1.19 eV above the valence-band top and 2.67 eV below the conduction-band bottom. It takes more than one electron at once (negative U), and there the charge +4 lies 0.13 eV higher. (+3/−1) lies 2.55 eV above the valence-band top and 1.31 eV below the conduction-band bottom. It takes more than one electron at once (negative U), and there the charge +2 lies 0.40 eV higher, +1 lies 0.16 eV higher and 0 lies 0.32 eV higher. (−1/−3) lies 2.89 eV above the valence-band top and 0.97 eV below the conduction-band bottom. It takes more than one electron at once (negative U), and there the charge −2 lies 0.48 eV higher.", "Counting from the valence-band top, the study from r²SCAN's energies, in HSE06's gap of 3.1 eV, has (+5/+3) at 0.77 eV; (+3/−1) at 2.08 eV; (−1/−3) at 2.50 eV. That puts (+5/+3) 2.28 eV, (+3/−1) 0.98 eV and (−1/−3) 0.56 eV below HSE06's conduction-band bottom.", "At a charge of −3, it has 2 Ti at 2.44 to 2.72 Å, 2 O at 2.56 to 2.98 Å and 4 Pb at 2.68 to 2.88 Å, and one O atom has moved 2.1 Å away from it. At a charge of −1, it has 1 O at 1.79 Å, and one O atom has moved 1.5 Å away from it. At a charge of +3, it has 4 O at 1.84 Å, and one Pb atom has moved 1.4 Å away from it. At a charge of +5, it has 4 O at 1.77 Å, and one Pb atom has moved 0.9 Å away from it.", "The defect's own relaxation in DD-RSH-CAM gained 0.17 eV at +5, 0.12 eV at +4, 0.12 eV at +3, 0.07 eV at +2, 0.04 eV at +1, 0.08 eV at 0, 0.11 eV at −1, 0.08 eV at −2 and 0.10 eV at −3.", "The following capture's numbers are only for information, and aren't settled, since one of its two states isn't counted as stable. At a charge of −1 the defect can capture a hole from the valence-band top, which frees 2.24 eV. The atoms then move, by 3.6 amu^½ Å in mass-weighted distance, and give 0.68 eV to phonons, so the emission peaks at 1.55 eV. Of that relaxation, 0.28 eV is the correction for the cell's size, mostly for the ions' polarisation beyond it. The motion and its forces are only those within the cell. By the forces that set off that motion, the phonons' mean energy is 47 meV, and so the Huang–Rhys factor is 15. That makes the band 0.42 eV wide at half its height in the cold, and 0.50 eV at 300 K. The two states' parabolas cross 0.88 eV up, which is the classical barrier to capture without light. Any error in DD-RSH-CAM's gap passes into these energies. This capture is at the level (0/−1), 2.24 eV above the valence-band top and 1.62 eV below the conduction-band bottom. That isn't among the levels above, since the state at a charge of 0 misses being stable by 0.32 eV where it comes nearest. In that state, with one unpaired electron and 42% of the atoms' spin on one As, it has 1 O at 1.75 Å, and one O atom has moved 1.3 Å away from it.", "At a charge of +5 the correction for the cell's size is 1.0 eV. It takes the charge as a point, and hasn't been tested here at so high a charge, so what rests on that state is less sure than usual.", "At a charge of −3 it has in effect taken one O's site in the first supercell, so the atom without a site is the host's."]}, "run_times": ["HSE06 single point, with a search for lower states, in our DFT code, 2 runs (60 to 61 atoms): 396 to 1,117 s each on 8 vCPUs (AMD EPYC, Intel Xeon).", "HSE06 relaxation, with a search for lower states, in our DFT code, 8 runs (60 to 61 atoms): 192 to 2,241 s each on 8 vCPUs (AMD EPYC, Intel Xeon).", "HSE06 band edges of the host in our DFT code (5 atoms): 8 s on 16 vCPUs (AMD EPYC).", "HSE06 relaxation of the host's own cell in our DFT code (5 atoms): 46 s on 8 vCPUs (Intel Xeon).", "HSE06 band edges of the host in our DFT code (5 atoms): 23 s on 8 vCPUs (Intel Xeon).", "DD-RSH-CAM single point, with a search for lower states, in our DFT code, 2 runs (60 to 61 atoms): 433 to 613 s each on 8 vCPUs (AMD EPYC, Intel Xeon).", "DD-RSH-CAM relaxation, with a search for lower states, in our DFT code, 8 runs (60 to 61 atoms): 430 to 5,440 s each on 8 vCPUs (AMD EPYC, Intel Xeon).", "DD-RSH-CAM band edges of the host in our DFT code (5 atoms): 13 s on 16 vCPUs (AMD EPYC).", "DD-RSH-CAM relaxation of the host's own cell in our DFT code (5 atoms): 74 s on 8 vCPUs (Intel Xeon).", "DD-RSH-CAM band edges of the host in our DFT code (5 atoms): 29 s on 8 vCPUs (AMD EPYC).", "HSE06 relaxation, with a search for lower states, in our DFT code, 2 runs (61 atoms): 19 to 21 s each on one H100.", "DD-RSH-CAM relaxation, with a search for lower states, in our DFT code, 2 runs (61 atoms): 28 to 34 s each on one H100.", "HSE06 single point of a reference in our DFT code (2 atoms): 57 s on 8 vCPUs (AMD EPYC).", "r²SCAN single point, with a search for lower states, in our DFT code, 5 runs (60 to 61 atoms): 57 to 108 s each on 8 vCPUs (AMD EPYC 9755, Intel Xeon).", "r²SCAN single point of a reference in our DFT code (2 atoms): 6 s on 8 vCPUs (AMD EPYC).", "G₀W₀ of the host in our DFT code (5 atoms): 7 s on 16 vCPUs (AMD EPYC).", "G₀W₀ of a doped supercell in our DFT code, 2 runs (61 atoms): 127 to 464 s each on 16 vCPUs (AMD EPYC, Intel Xeon)."]}